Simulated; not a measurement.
{"material": "Fe(110) on YF₃(010) (β-YF₃ structure)", "family": "metal films on oxides and halides", "design": {"metal": "Fe(110)", "substrate": "YF3(010)"}, "interface": "Fe(110) on YF₃(010) (β-YF₃ structure)", "metal_structure": "bcc", "model": "A clean film on a clean face, at 0 K. It is strained to a common cell with at least six of its atoms to a layer, and never to a smaller one or a multiple of that, even where the two lattices match, so it usually meets the face at many different sites. The work of adhesion is the work to part them, or twice the metal's surface energy if that is less. The contact angle follows from it by the Young–Dupré equation.", "method": "r²SCAN+rVV10 with PAW at 450 eV, in the DFT code. The learned potential PET-MAD searched for the face's reconstruction and the film's placing, and DFT relaxed the lowest that it found, with the ceramic's lower half held and the film's outer layers rigid. There is no dipole correction. Each material's crystal and surface energy, and an insulator's band edges, were calculated once beforehand, and aren't among this design's timed runs.", "check_against_measurements": {"summary": "The work of adhesion was compared with published wetting, mostly read at second hand (Harding 1970, Ogino 1973, Li 1992, Gladkikh 2015, and others). Nearly all is of liquid drops, whose works were divided by 0.78, the median ratio of the liquids' measured tensions to the calculated surface energies. On 46 pairs, changes were 0.73 J/m² off, against 0.84 for predicting none, but changes of substrate alone were no better than predicting none, and Fe, Co and Ni on silica came out about 1 J/m² too low. So the least change is supported only for a change of metal. A single contact angle, fitted to all pairs, does better, at 0.60. Pairs that reacted in the laboratory were left out, though some are allowed here, such as Ti on MgO. The angle was not scored, and the height and the barrier are unchecked. Three pairs that were found later, on Y₂O₃ and BaTiO₃, were missed by 0.4 to 0.6 J/m², and leave those figures nearly as they are. Only 16 of the listed crystals were compared, so the rest are unchecked, as are films of Sb, Bi and compounds.", "properties": {"work of adhesion": {"bar": "missed, with an error in a change of 0.73 J/m² where at most 0.45 was allowed, and 73% of signs right where 80% were needed", "least_change_taken_as_resolved": "0.8 J/m²"}}, "failed": {"a work of adhesion's change between two substrates": "an error in a change of 0.68 J/m², against a bar of 0.45 and 0.60 for predicting no change"}}, "known_limit": "The work to part is the strained film's, while the metal's surface energy is the unstrained one. The contact angle, the cap on the work of adhesion and any interface energy therefore mix the two, and may be biased where the strain changes the film's area by over 5%, as it does in this cell. The size of that bias wasn't calculated.", "warnings": ["PET-MAD has no spin and distorts iron films, so this placing is little better than random. A defect left in the film can lower the work by about 0.25 J/m².", "The pair was screened for reactions by a potential with no spin, which can miss this metal's."], "work_of_adhesion_J_per_m2": 0.51, "work_to_part_J_per_m2": 0.51, "work_to_part_before_sides_relax_J_per_m2": 0.63, "work_to_part_by_PET_MAD_J_per_m2": 0.69, "given_back_as_sides_relax_J_per_m2": {"film": 0.06, "ceramic": 0.06}, "contact_angle_degrees": 145, "metal_surface_energy_J_per_m2": 2.84, "ceramic_surface_energy_mean_of_both_faces_J_per_m2": 0.81, "first_layer_above_highest_ceramic_atom_angstrom": 2.19, "first_layer_to_nearest_ceramic_atom": {"Fe–F": {"least_angstrom": 2.16, "mean_angstrom": 2.74, "film_atoms": 9, "film_atoms_near_the_least": 4, "near_means_within_angstrom": 0.35}, "Fe–Y": {"least_angstrom": 3.56, "mean_angstrom": 3.75, "film_atoms": 9, "film_atoms_near_the_least": 7, "near_means_within_angstrom": 0.35}}, "in_the_top_angstrom_of_a_cell_of_the_bare_face": "2 F", "area_angstrom2": 55.3, "film_principal_strains": [0.051, 0.0151], "angle_as_laid_between_film_shortest_in_plane_bond_and_face_shortest_repeat_degrees": 16.3, "k_mesh": [4, 4, 1], "electron_barrier_with_HSE06_edges_eV": 3.45, "ceramic_HSE06_gap_on_its_mesh_eV": 10.32, "barrier_range_over_the_middle_atoms_eV": 0.09, "barrier_definition": "The bulk's HSE06 conduction edge, lined up on the electrostatic potential at the slab's middle atoms, less the slab's r²SCAN+rVV10 Fermi level. The range is the span of those atoms' line-ups. That span is between single sites of a thin, relaxed slab, and isn't the mean's error. In 173 test designs the innermost atoms alone moved the mean by at most about 0.25 eV.", "bulk_HSE06_and_r2SCAN_edges_seconds_on_16_CPUs": 31, "crystals": ["YF₃ is indexed in Pnma, with a = 6.364 Å, b = 6.838 Å, c = 4.347 Å, as DFT relaxed it. It started from the Crystallography Open Database's entry 4124705, which PET-MAD relaxed first."], "structure_relaxed_by_PET_MAD": {"cell_angstrom": [[4.347, 6.364, 0.0], [-4.347, 6.364, 0.0], [0.0, 0.0, 31.269]], "elements": ["F", "F", "F", "F", "Y", "Y", "Y", "Y", "F", "F", "F", "F", "F", "F", "F", "F", "F", "F", "F", "F", "Y", "Y", "Y", "Y", "F", "F", "F", "F", "F", "F", "F", "F", "F", "F", "F", "F", "Y", "Y", "Y", "Y", "F", "F", "F", "F", "F", "F", "F", "F", "F", "F", "F", "F", "Y", "Y", "Y", "Y", "F", "F", "F", "F", "F", "F", "F", "F", "Fe", "Fe", "Fe", "Fe", "Fe", "Fe", "Fe", "Fe", "Fe", "Fe", "Fe", "Fe", "Fe", "Fe", "Fe", "Fe", "Fe", "Fe", "Fe", "Fe", "Fe", "Fe", "Fe", "Fe", "Fe", "Fe", "Fe", "Fe", "Fe", "Fe", "Fe", "Fe", "Fe", "Fe", "Fe", "Fe"], "positions_angstrom": [[-0.607, 7.376, 5.5], [-0.607, 1.011, 5.5], [2.777, 4.194, 5.5], [-1.57, 4.194, 5.5], [-0.35, 11.927, 6.757], [-0.35, 5.563, 6.757], [-1.827, 8.745, 6.757], [2.52, 8.745, 6.757], [0.452, 3.318, 6.714], [0.452, 9.683, 6.714], [-2.629, 6.5, 6.714], [1.718, 6.5, 6.714], [2.73, 4.236, 8.074], [-1.617, 4.236, 8.074], [-0.559, 7.418, 8.074], [-0.559, 1.054, 8.074], [-2.703, 8.503, 8.891], [1.644, 8.503, 8.891], [0.527, 5.321, 8.892], [0.527, 11.685, 8.892], [0.281, 0.831, 10.19], [0.281, 7.196, 10.19], [1.89, 4.013, 10.19], [-2.456, 4.013, 10.19], [-0.378, 9.407, 10.198], [-0.378, 3.042, 10.198], [2.55, 6.225, 10.198], [-1.797, 6.225, 10.198], [0.514, 5.308, 11.468], [0.514, 11.672, 11.468], [-2.687, 8.49, 11.468], [1.66, 8.49, 11.468], [-0.503, 7.407, 12.387], [-0.498, 1.043, 12.39], [2.679, 4.225, 12.387], [-1.671, 4.225, 12.392], [-0.255, 11.866, 13.622], [-0.254, 5.5, 13.617], [-1.915, 8.684, 13.615], [2.434, 8.684, 13.623], [0.37, 3.291, 13.66], [0.377, 9.661, 13.661], [-2.541, 6.472, 13.671], [1.811, 6.475, 13.652], [2.717, 4.196, 14.96], [-1.641, 4.206, 14.975], [-0.518, 7.392, 14.956], [-0.527, 1.013, 14.964], [-2.709, 8.476, 15.805], [1.652, 8.472, 15.811], [0.571, 5.282, 15.781], [0.517, 11.656, 15.851], [0.268, 0.825, 17.081], [0.281, 7.147, 17.055], [1.934, 3.968, 17.082], [-2.443, 4.012, 17.092], [-0.359, 9.428, 17.142], [-0.393, 2.995, 17.178], [2.555, 6.218, 17.186], [-1.748, 6.193, 17.1], [0.489, 5.173, 18.257], [0.586, 11.813, 18.425], [-2.572, 8.393, 18.309], [1.594, 8.499, 18.301], [3.883, 13.136, 20.393], [2.51, 11.067, 20.394], [4.99, 11.002, 20.254], [1.006, 8.896, 20.223], [3.478, 8.822, 20.316], [1.814, 14.713, 20.336], [2.113, 6.705, 20.348], [0.352, 12.526, 20.383], [3.225, 16.828, 20.456], [3.657, 14.936, 21.868], [2.141, 12.868, 21.939], [5.14, 12.474, 22.092], [0.766, 10.639, 21.871], [3.714, 10.37, 22.077], [6.101, 9.932, 22.028], [2.167, 8.277, 22.091], [4.64, 7.83, 22.013], [3.23, 5.691, 22.059], [4.257, 13.844, 23.75], [2.808, 11.723, 23.75], [5.223, 11.016, 23.75], [1.359, 9.602, 23.75], [3.774, 8.894, 23.75], [1.842, 14.552, 23.75], [2.325, 6.773, 23.75], [0.394, 12.43, 23.75], [3.291, 16.673, 23.75], [3.774, 15.259, 25.768], [2.325, 13.137, 25.768], [4.74, 12.43, 25.768], [0.876, 11.016, 25.768], [3.291, 10.309, 25.768], [5.706, 9.602, 25.768], [1.842, 8.187, 25.768], [4.257, 7.48, 25.768], [2.808, 5.359, 25.768]]}, "structure_relaxed_by_DFT": {"cell_angstrom": [[4.347, 6.364, 0.0], [-4.347, 6.364, 0.0], [0.0, 0.0, 31.269]], "elements": ["F", "F", "F", "F", "Y", "Y", "Y", "Y", "F", "F", "F", "F", "F", "F", "F", "F", "F", "F", "F", "F", "Y", "Y", "Y", "Y", "F", "F", "F", "F", "F", "F", "F", "F", "F", "F", "F", "F", "Y", "Y", "Y", "Y", "F", "F", "F", "F", "F", "F", "F", "F", "F", "F", "F", "F", "Y", "Y", "Y", "Y", "F", "F", "F", "F", "F", "F", "F", "F", "Fe", "Fe", "Fe", "Fe", "Fe", "Fe", "Fe", "Fe", "Fe", "Fe", "Fe", "Fe", "Fe", "Fe", "Fe", "Fe", "Fe", "Fe", "Fe", "Fe", "Fe", "Fe", "Fe", "Fe", "Fe", "Fe", "Fe", "Fe", "Fe", "Fe", "Fe", "Fe", "Fe", "Fe", "Fe", "Fe"], "positions_angstrom": [[-0.607, 7.376, 5.5], [-0.607, 1.011, 5.5], [2.777, 4.194, 5.5], [-1.57, 4.194, 5.5], [-0.35, 11.927, 6.757], [-0.35, 5.563, 6.757], [-1.827, 8.745, 6.757], [2.52, 8.745, 6.757], [0.452, 3.318, 6.714], [0.452, 9.683, 6.714], [-2.629, 6.5, 6.714], [1.718, 6.5, 6.714], [2.73, 4.236, 8.074], [-1.617, 4.236, 8.074], [-0.559, 7.418, 8.074], [-0.559, 1.054, 8.074], [-2.703, 8.503, 8.891], [1.644, 8.503, 8.891], [0.527, 5.321, 8.892], [0.527, 11.685, 8.892], [0.281, 0.831, 10.19], [0.281, 7.196, 10.19], [1.89, 4.013, 10.19], [-2.456, 4.013, 10.19], [-0.378, 9.407, 10.198], [-0.378, 3.042, 10.198], [2.55, 6.225, 10.198], [-1.797, 6.225, 10.198], [0.514, 5.308, 11.468], [0.514, 11.672, 11.468], [-2.687, 8.49, 11.468], [1.66, 8.49, 11.468], [-0.509, 7.421, 12.342], [-0.507, 1.053, 12.339], [2.684, 4.238, 12.341], [-1.664, 4.241, 12.339], [-0.274, 11.891, 13.612], [-0.271, 5.531, 13.61], [-1.9, 8.716, 13.613], [2.453, 8.712, 13.6], [0.375, 3.319, 13.598], [0.383, 9.686, 13.615], [-2.544, 6.499, 13.62], [1.799, 6.502, 13.602], [2.701, 4.233, 14.911], [-1.632, 4.219, 14.904], [-0.513, 7.421, 14.903], [-0.532, 1.043, 14.902], [-2.727, 8.499, 15.728], [1.656, 8.488, 15.744], [0.556, 5.31, 15.745], [0.542, 11.676, 15.749], [0.277, 0.814, 17.038], [0.291, 7.195, 17.018], [1.881, 3.985, 17.079], [-2.439, 4.014, 17.02], [-0.399, 9.442, 17.033], [-0.368, 3.038, 17.113], [2.567, 6.228, 17.085], [-1.717, 6.18, 17.013], [0.522, 5.329, 18.288], [0.606, 11.729, 18.303], [-2.568, 8.343, 18.196], [1.593, 8.567, 18.271], [4.056, 13.68, 20.652], [2.646, 11.496, 20.545], [5.113, 10.901, 20.417], [1.245, 9.325, 20.417], [3.672, 8.768, 20.513], [1.712, 14.524, 20.347], [2.231, 6.621, 20.555], [0.241, 12.376, 20.417], [3.187, 16.554, 20.591], [3.659, 15.134, 22.443], [2.209, 13.022, 22.378], [4.63, 12.257, 22.421], [0.766, 10.893, 22.356], [3.174, 10.162, 22.426], [5.593, 9.481, 22.395], [1.725, 8.057, 22.412], [4.158, 7.358, 22.406], [2.706, 5.243, 22.433], [4.151, 13.716, 24.367], [2.702, 11.595, 24.367], [5.117, 10.888, 24.367], [1.253, 9.473, 24.367], [3.668, 8.766, 24.367], [1.736, 14.423, 24.367], [2.219, 6.645, 24.367], [0.287, 12.302, 24.367], [3.185, 16.545, 24.367], [3.668, 15.13, 26.385], [2.219, 13.009, 26.385], [4.634, 12.302, 26.385], [0.77, 10.888, 26.385], [3.185, 10.18, 26.385], [5.6, 9.473, 26.385], [1.736, 8.059, 26.385], [4.151, 7.352, 26.385], [2.702, 5.23, 26.385]]}, "run_times": ["search of a film's placings with PET-MAD (100 atoms): 102 s on 16 vCPUs (AMD EPYC).", "r²SCAN+rVV10 relaxation of a slab, 6 runs (36 to 100 atoms): 67 to 2,780 s each on 16 vCPUs (AMD EPYC, Intel Xeon).", "r²SCAN+rVV10 levels of a slab (100 atoms): 233 s on 16 vCPUs (AMD EPYC)."]}